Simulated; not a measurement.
{"formula": "CaGe3Cl8", "space_group": "Cm", "property": "orbital make-up of the electronic states", "method": {"name": "r²SCAN+rVV10, with Löwdin's projections of the states", "program": "our DFT code", "known_error": "In our tests on 61 crystals, our DFT code and VASP agreed within 0.05 eV on a centre and 1 point on a share nine times in ten, but another choice of orbitals often changes a share by 10 to 60% of itself, and typically moves a centre by 0.1 eV, or by 0.3 for an early metal's d and 0.7 for a metal's p."}, "notes": ["Our DFT code projects the states on free atoms' orbitals, made orthogonal by Löwdin's method, and our own script averages over energy, so counts and shares are approximate.", "A shell's centre is the mean energy of the middle 80% of its filled states, over all its element's atoms, and its marks are the means around their 10% and 90% points. Its count includes its share of the bonds, so a formally empty shell has one too.", "Energies are from the valence-band top, and states are counted down to −17 eV. A shell may have gaps between its marks, so its centre is a mean and needn't be a level. Weight in a distant band can pull a mark far out, and the centre too.", "The shares of the highest filled and the lowest empty state are means over any states that are degenerate with them. Those within 0.3 eV can differ, since a flatter band nearby can outweigh that state.", "The rest of the states lies in shells that aren't named, such as most elements' outer s, or in no orbital, as between the atoms. Most metals' empty p shells aren't projected on, so their neighbours' counts and shares take in part of that weight.", "The empty d shell of Ca is projected on for the shares, and not for the counts.", "The d shell of Ca is wide enough to take in part of the neighbours' states, so its weight in the filled states can be too high.", "The remaining notes are on the crystal's structure and ground state.", "The gap of a halide in r²SCAN+rVV10 is typically 25 to 35% too narrow, by our tests."], "structure": {"cell": {"a": 16.191, "b": 5.351, "c": 9.127, "beta": 115.84}, "sites": [["Ca", "2a", 0, 0, 0], ["Ge", "2a", 0.1026, 0, 0.5669], ["Ge", "2a", 0.3138, 0, 0.0145], ["Ge", "2a", 0.4376, 0, 0.6219], ["Cl", "2a", 0.1172, 0, 0.3261], ["Cl", "2a", 0.1547, 0, 0.9457], ["Cl", "2a", 0.2667, 0, 0.7083], ["Cl", "2a", 0.3489, 0, 0.3507], ["Cl", "2a", 0.4984, 0, 1.0152], ["Cl", "2a", 0.5865, 0, 0.5942], ["Cl", "2a", 0.8357, 0, 0.0177], ["Cl", "2a", 0.9233, 0, 0.6619]], "relaxed_in": "r²SCAN+rVV10", "starting_structure": "a calculated one from the Alexandria database"}, "values": {"filled_shells": {"Ge 4s": {"electrons_per_atom": 1.9, "centre_eV": -6.08, "lower_mark_eV": -10.6, "upper_mark_eV": -0.8}, "Ge 4p": {"electrons_per_atom": 1.5, "centre_eV": null, "lower_mark_eV": null, "upper_mark_eV": -1.8}, "Cl 3p": {"electrons_per_atom": 5.5, "centre_eV": -2.87, "lower_mark_eV": -4.9, "upper_mark_eV": -1.6}}, "shares_within_0.3_eV_of_the_valence_band_top_percent": {"Cl 3p": 58, "Ge 4s": 31, "Ge 4p": 8, "Ca 3d": 1, "the rest": 1}, "shares_within_0.3_eV_of_the_conduction_band_bottom_percent": {"Ge 4p": 78, "Cl 3p": 8, "Ge 4s": 1, "the rest": 13}, "shares_of_the_highest_filled_state_percent": {"Cl 3p": 59, "Ge 4s": 33, "Ge 4p": 6, "Ca 3d": 1, "the rest": 1}, "shares_of_the_lowest_empty_state_percent": {"Ge 4p": 81, "Cl 3p": 5, "the rest": 13}}, "ground_state": {"method": "r²SCAN+rVV10", "program": "our DFT code", "energy_above_hull_meV_per_atom": 100, "magnetic_order": "none"}, "notes_on_the_results": {"notes": ["Part of Ge 4p lies far down, among the s bands, which pull its lower mark down to −15.3 eV, and can pull its centre too, which comes out at −5.30 eV, so neither is given as a value."]}, "run_times": {"this_property": ["Our DFT code, r²SCAN+rVV10 single point with density of states, 2 runs (12 atoms, 75 k-points, 847-point k-mesh for the density of states): 71 s to 1.8 min each on 16 vCPUs (Intel Xeon).", "Of these, the runs added for the analysis of the shells (methods run: r²SCAN+rVV10) used 19 vCPU-minutes.", "Of these, the runs added for the analysis of the band edges (methods run: r²SCAN+rVV10) used 29 vCPU-minutes.", "A calculation may also rest on runs that weren't added for it."]}}